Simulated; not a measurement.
{"formula": "Ti8S3", "space_group": "C2/m", "property": "plasma frequency and Fermi velocity", "method": {"name": "r²SCAN", "program": "The DFT code and BoltzTraP2 26.3.1", "known_error": "In our tests on 28 metals, its plasma frequencies missed the measured ones by 13% in the median and were mostly too high, most of all in the magnets Fe and FeSn, at 1.7 and 2.6 times the measured."}, "notes": ["BoltzTraP2 interpolated the bands from 1947 irreducible k-points. The sums over the Fermi surface are at 300 K, without spin–orbit coupling. The plasma frequency is Drude's, unscreened. All electrons are taken to have one mean free path λ, which isn't calculated. Correlations that make electrons heavier are left out.", "These are the figures of the magnetic order that is given, and can change much with that order.", "The remaining notes are on the crystal's structure and ground state.", "r²SCAN can give a metal moments that are too large, or that the real one lacks, and can choose the wrong order."], "caution": "The crystal's structure or ground state is in some doubt; see the notes after the results.", "values": {"plasma_frequency_eV": 1.83, "rms_fermi_velocity_1e5_m_per_s": 1.64, "resistivity_times_mean_free_path_1e-16_ohm_m2": 25.7, "lowest_plasma_frequency_eV": 1.0, "highest_plasma_frequency_eV": 2.78, "resistivity_times_mean_free_path_along_best_axis_1e-16_ohm_m2": 11.7, "resistivity_times_mean_free_path_along_worst_axis_1e-16_ohm_m2": 72.0, "spin_polarisation_of_current_percent": 1}, "structure": {"cell": {"a": 24.968, "b": 3.317, "c": 19.182, "beta": 122.84}, "sites": [["Ti", "4i", 0.0092, 0, 0.4119], ["Ti", "4i", 0.0111, 0, 0.9256], ["Ti", "4i", 0.0602, 0, 0.7807], ["Ti", "4i", 0.1527, 0, 0.7017], ["Ti", "4i", 0.1632, 0, 0.3445], ["Ti", "4i", 0.2001, 0, 0.9684], ["Ti", "4i", 0.2345, 0, 0.5405], ["Ti", "4i", 0.2821, 0, 0.8929], ["Ti", "4i", 0.2957, 0, 0.3726], ["Ti", "4i", 0.3042, 0, 0.75], ["Ti", "4i", 0.3291, 0, 0.1618], ["Ti", "4i", 0.3781, 0, 0.5689], ["Ti", "4i", 0.4051, 0, 0.0851], ["Ti", "4i", 0.4213, 0, 0.9288], ["Ti", "4i", 0.4315, 0, 0.4444], ["Ti", "4i", 0.4496, 0, 0.7777], ["S", "4i", 0.0541, 0, 0.3231], ["S", "4i", 0.107, 0, 0.1847], ["S", "4i", 0.1289, 0, 0.5324], ["S", "4i", 0.1302, 0, 0.0284], ["S", "4i", 0.257, 0, 0.2206], ["S", "4i", 0.4277, 0, 0.3092]], "relaxed_in": "r²SCAN", "starting_structure": "a measured one from the Crystallography Open Database"}, "ground_state": {"method": "r²SCAN", "program": "dft", "energy_above_hull_meV_per_atom": 10, "magnetic_order": "ferrimagnetic", "kind_of_order_is_decided_in_this_method": false}, "notes_on_the_results": {"notes": ["The plasma frequency is 2.78 eV along b, 1.14 along c and 1.00 normal to the bc plane, with a root mean square of 1.83.", "The resistivity times λ is 11.7 × 10⁻¹⁶ Ω m² along b, 58.1 at 2° from c and 72.0 at 2° from the normal to the bc plane, with a harmonic mean of 25.7.", "The mean plasma frequency is 1.30 eV for the majority spin and 1.29 eV for the minority spin, which add in squares. In these sums the two spins have 0.37 and 0.35 states per eV and atom, with root-mean-square velocities of 1.62 and 1.66 × 10⁵ m/s. With one relaxation time, the current's spin polarisation is 1%, in favour of the majority spin.", "The remaining notes are on the crystal's structure and ground state.", "The magnetic order is undecided, since the lowest states are too close to rank with confidence."]}, "run_times": {"this_property": ["r²SCAN single point with band energies, 21 runs (44 atoms, 160 k-points, spin-polarised): from 5.3 min (bands at 54 k-points) to 19 min (bands at 278 k-points) on 16 vCPUs, summing to 4.6 h.", "BoltzTraP2, band interpolation and Boltzmann transport, 5 runs (44 atoms, 58 bands): from 5 s (104 irreducible k-points) to 31 s (1,947 irreducible k-points) on 4 vCPUs (AMD EPYC), summing to 59 s.", "Together these used 73 vCPU-hours."]}}